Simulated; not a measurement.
{"formula": "NaMnPuBr6", "space_group": "P-31c", "property": "magnetic ground state among collinear orders", "method": {"name": "r²SCAN+U+rVV10 (U = 1.7 eV on Mn)", "program": "dft", "known_error": "On oxides and halides with a U in our tests, it told rightly whether a magnet has a net moment or is an antiferromagnet in 158 of 184, missed measured ordered moments by 0.3 μB on average, and gave an order to 10 of 11 that really have none."}, "notes": ["The moments are spins alone, and a site's is that within a sphere whose radius is about 0.4 of its atom's shortest bond.", "The values with spin–orbit coupling rest on a further run, with no atom moved and the spins started along c. All the others leave it out. A small change in an actinide's spin doesn't show that the coupling matters little.", "A partly filled 5f shell has several states in r²SCAN, and a calculation can end in one that is up to 0.1 eV per atom above the lowest, with another gap and another ranking of the magnetic orders.", "The moments on plutonium are the spins alone, without the orbital moment, which opposes the spin and is usually as large or larger. The real moments on plutonium, and their order, may be quite different, or they may vanish. With five 5f electrons plutonium's real moment is about 1 μB at most, and with six it is zero, so a larger spin here doesn't mean a larger real moment.", "r²SCAN puts the filled 5f levels of plutonium too high and the empty ones too low, so the real gap may be much wider than r²SCAN's, as it was by 1.5 to 2 eV in our tests of three dioxides.", "With spin–orbit coupling a gap in r²SCAN+U+rVV10 is usually too narrow, so it needn't be nearer the real one than the gap without."], "caution": "Some of these results are doubtful; see the notes after them.", "structure": {"cell": {"a": 7.054, "c": 12.806}, "sites": [["Na", "2b", 0, 0, 0], ["Mn", "2c", "1/3", "2/3", 0.25], ["Pu", "2d", "2/3", "1/3", 0.25], ["Br", "12i", 0.0195, 0.3584, 0.1275]], "relaxed_in": "r²SCAN+U+rVV10 (U = 1.7 eV on Mn)", "starting_structure": "a calculated one from the Alexandria database"}, "values": {"magnetic_order": "ferrimagnetic", "kind_of_order_is_decided_in_this_method": true, "net_moment_μB_per_formula_unit": 0.0, "site_moments_μB": {"Mn": [4.56, -4.56], "Pu": [4.79, -4.79], "Br": [0.04, -0.04]}, "with_spin_orbit": {"sizes_of_spin_moments_μB": {"Mn": 4.55, "Pu": 4.63}}, "without_it_on_the_same_k_points": {"sizes_of_spin_moments_μB": {"Mn": 4.56, "Pu": 4.79}}, "list_of_orders_from_another_structure_or_filling": [{"order": "spins opposed in 2/3 of the Mn–Pu pairs at 4.10 Å and all at 6.35 Å", "energy_meV_per_magnetic_atom": -136}, {"order": "spins opposed in 2/3 of the Mn–Pu pairs at 4.10 Å and half at 6.35 Å", "energy_meV_per_magnetic_atom": -136}, {"order": "spins opposed in 2/3 of the Mn–Pu pairs at 4.10 Å and none at 6.35 Å", "energy_meV_per_magnetic_atom": -136}, {"order": "spins opposed in 1/3 of the Mn–Pu pairs at 4.10 Å and all at 6.35 Å", "energy_meV_per_magnetic_atom": -134}, {"order": "the ground state's order (spins opposed in all of the Mn–Pu pairs at 4.10 Å and none at 6.35 Å)", "energy_meV_per_magnetic_atom": -6.2}, {"order": "Mn opposed to Pu (spins opposed in all of the Mn–Pu pairs at 4.10 Å and all at 6.35 Å)", "energy_meV_per_magnetic_atom": -5.5}, {"order": "parallel spins", "energy_meV_per_magnetic_atom": 0}]}, "ground_state": {"method": "r²SCAN+U+rVV10", "program": "dft", "energy_above_hull_meV_per_atom": 29}, "notes_on_the_results": {"notes": ["By their coarse meshes of k-points, the list's energies can be several meV off.", "Its opposed Mn and Pu moments are equal, as in an antiferromagnet, and it counts as ferrimagnetic only because the cell that was calculated lacks the symmetry that relates their sites in the structure that is given. Spins are opposed in all of the Mn–Pu pairs at 4.07 Å.", "This is the lowest state found from 17 collinear starts. The list's distances and energies, per Mn or Pu atom, are from rougher runs with fewer k-points, on the structure to which parallel spins first relaxed. With the two compared states relaxed and with the full k-points, this state lies 5.4 meV per Mn or Pu atom below parallel spins. The order that is lowest in the list ends 1.8 meV per Mn or Pu atom above this one. The list leaves out further states, from −134 up. In the list, the states at −6.2, −5.5 and 0 are metals.", "Parallel spins gain 135 meV per Mn or Pu atom on leaving the crystal's symmetry, under which the electrons share a degenerate level's orbitals equally. That comes from filling some of those orbitals rather than others, together with the distortion, and mostly from the filling if the atoms hardly move. The comparison of the orders allows for it.", "A distortion to a lower symmetry shifts atoms by up to 0.03 Å, which is averaged out in the structure that is given.", "The list is from before parallel spins gained 135 meV per Mn or Pu atom, so its differences hold much of that gain, and aren't couplings of the spins."]}}